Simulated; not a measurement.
{"title": "A matched pair for the selective deposition of Mo: MoCl₅, with SiMe₃(NMe₂) as the inhibitor, on Mo(110) and on chlorinated cristobalite", "precursor": "MoCl₅ [molybdenum pentachloride]", "inhibitor": "SiMe₃(NMe₂) [(dimethylamino)trimethylsilane]", "co-reactant": "H₂ [hydrogen]", "series": ["Selective deposition: MoCl₅ [molybdenum pentachloride], after SiMe₃(NMe₂) [(dimethylamino)trimethylsilane], on two surfaces. The first is bare Mo(110), and the second is each member in turn"], "method": "Plane-wave PAW DFT, on periodic slabs. Learned potentials quenched any glass and proposed the poses and paths, and r²SCAN+rVV10 refined the lowest, so it gives the structures, bond lengths and charges. The other functionals' energies are single points on those structures, with hybrids only where the slab has a gap. A lower pose or path may exist, and only a few sorts of first reaction were searched. On a layer those were up to three sorts at what is left of the surface, and one attack on the inhibitor.", "known_errors": "Such calculations failed our test of whether they predict a measured selectivity. A kinetic rule, which we fixed beforehand, turned their energies into a call of growth on one surface, on the other, or with no selectivity. It was right for 22 of 50 published cases (44%), where always saying “no selectivity” is right for 25. Of the 25 selective cases it got 6 and had 3 backwards, and it called 9 of the other 25 selective. Where all the functionals agreed it was right for 19 of 38. On 24 further cases it got 11, as does that same guess. This tests the slabs, the energies and that rule together, and says nothing of any one energy's accuracy. The simpler comparisons of rates that are given here weren't tested themselves, and neither they nor the methods' agreement should be read as a forecast of whether or where a film grows. Each surface is one small, ideal patch, which is taken to stay as it is. A rate is that of the most reactive site that was found, however scarce, so a face with few such sites can seem as reactive as one with many. Steps, grain boundaries, dirt, later reactions, the precursor's decomposition in the gas and the growth of nuclei are left out, so a ratio of first steps' rates isn't a film's selectivity. This method's transition states missed our check against measurements: r²SCAN+rVV10 put 18 of 19, mostly of small molecules on silicon and metals, lower against the gas than experiments do, and was off by 0.38 eV on average (76% of their mean size, or 3.7 decades in a rate at 250 °C), and rev-vdW-DF2 by 0.30 eV (59%). A second check judged r²SCAN+rVV10's mean errors by pass marks that we fixed beforehand. Its measurements are mostly of small molecules, and its desorptions mostly of weakly bound ones, near 200 K. The 55 free-energy barriers to desorption from metals were 22% off, mostly too high, which passes, but is no better than guessing one value for all (rev-vdW-DF2 was 30% off, mostly too low, and misses). Without Au and Ag r²SCAN+rVV10's error is 32%, which would miss. The 31 on bare oxides and graphite were 18% off, which passes (rev-vdW-DF2 was 29% off, and misses). The 20 prefactors of desorption were 1.5 decades off, mostly too high, which only just passes, but is no better than guessing one value for all. The 16 free-energy barriers to a first reaction on metals were 26% off, mostly too low, which misses (rev-vdW-DF2 was 26% off, mostly too low, and misses). The 14 free-energy barriers to a layer's decomposition on metals were 51% off, mostly too high, which misses, and is no better than guessing one value for all (rev-vdW-DF2 was 50% off, and misses). The worst was four times too high, in a perfect layer that left its fragments no free site, and 3 more layers gave no value. The 10 chances that a precursor reacts at a collision were 4.2 decades off, too high in 8, which misses, and is no better than guessing one value for all (rev-vdW-DF2 was 4.0 decades off, too high in 8, and misses). About half of those references are our estimates from the dose that saturates a face, whereas the calculation is for its best site. The 12 chances that H₂ or CH₄ reacts at a collision with a metal were 1.6 decades off, too high in 12, which passes (rev-vdW-DF2 was 1.0 decades off, too high in 10, and passes). The 43 full layers' densities were 27% off, which misses. On metals the outcome was right for 42 of 43 molecules that react on heating, and 18 of 27 that leave whole, which misses. Another 5 of its slowest cases hadn't ended. No rate was checked for a precursor of Mo, Ru or Hf, on a native oxide, or for any precursor on a layer.", "definitions": "Energies are electronic ones, in eV, with no zero-point term. A binding energy, a top and a reaction energy count from the surface and the molecule apart, and are negative where they lie lower. A reaction's top is its highest saddle, or what stands in for one, and its products may lie higher still. Its barrier is that top above the whole molecule's bound state, as it's given. No barrier was searched between that state and the gas or a path's start, so the desorption barrier is taken as the binding's size. A reaction's values are those of the site where its path was followed, and its product may lie lower at another. A table of the fastest reaction's rates takes each method's own fastest at each temperature. But on a layer each reaction's way in from the gas was followed too, and gives the top where it's the harder step. A layer's loss counts from the intact layer, with any co-reactant apart. It's that of one of the better-held molecules, so a weaker one may go sooner, and the last ones later. A method that has no value for it is given r²SCAN+rVV10's in the fates. Those and the uptakes are a freshly dosed layer's, before any co-reactant. A star marks what is bound to the surface, and ·H a molecule or ligand that has taken up a hydrogen.", "rates": {"about": "Rates are by transition-state theory, from each named method's energies on r²SCAN+rVV10's structures, with a value for each temperature. The spread is the range of the methods' logarithms. rev-vdW-DF2 and optB88-vdW are close kin, so their agreement shows little. Gases are ideal, with their translation, rigid rotation, symmetry number and spin. Calculated vibrations are r²SCAN+rVV10's harmonic ones, of the whole molecule and of the surface's light atoms that it engages. A small imaginary one counts as real, and any under 50 cm⁻¹ is raised to that. Vibrations from the clean face are r²SCAN+rVV10's harmonic ones for the same sort of state without the inhibitor, so they leave out any entropy that crowding takes. Estimated vibrations come from a rule of ours, which turns a gas's rigid motions into soft vibrations and is fitted to calculated ones, so their prefactors are only typical ones. On 919 calculated states, most of them outside that fit, it misses the free energy's thermal part by 12% on average (about 13-fold in a rate at 280 °C), and by far more with bulky ligands, so it's shifted to match a like calculated state where there is one. Every site is taken to cover 0.2 nm², to match the calculated one, to ignore its neighbours and to trap each molecule that strikes it while it's empty. Desorption follows from that by detailed balance. “At once” marks a constant over kT/h, about 10¹³ s⁻¹, where this theory fails and no spread is given. A reaction's rate is how fast an unreacted site is converted for good, if that were its only reaction. A product can fall back until its by-product leaves, or until a further step uses it up, which is assumed to take a second. Only the time that a site spends unreacted is counted, so a rate can exceed that step's. A reaction with no barrier, whose product lies below the bound molecule, is taken straight from the gas, with no wait as that molecule, so its rate is an upper limit. A layer's group that leaves as a molecule counts as lost only once it's in the gas. An H atom that splits off an arriving molecule on a metal is assumed not to return. The rate includes the wait for a molecule, so it can't exceed the collisions, and methods that all reach that limit may still differ on the barrier. Tunnelling, other conformers and a weakly bound molecule's free gliding are left out, so the spread isn't the whole error. These are single steps on an ideal face, and not rates of growth.", "celsius": [250, 400, 550], "pressures_Pa": {"precursor": 10, "inhibitor": 100, "co-reactant": 100}}, "surfaces": {"Mo(110)": {"is": "bare Mo(110)", "work_function_eV": {"r²SCAN+rVV10": 4.74}}, "chlorinated cristobalite": {"is": "α-cristobalite SiO₂(101) with 4.9 Cl per nm²", "slab's_band_edges_from_the_vacuum_eV": {"r²SCAN+rVV10": {"highest_filled": -8.57, "lowest_empty": -1.79}, "HSE06-D3(BJ)": {"highest_filled": -9.26, "lowest_empty": -1.52}}}}, "precursor_on_the_clean_surfaces": {"Mo(110)": {"cell": "1.12 nm², 64 atoms before the gas, 3×3 k-points and 510 eV", "doubts": ["Some of these results are doubtful; see the notes after them."], "whole_molecule": {"held_by": "4 bonds between its Mo and the face's Mo and 8 bonds between its Cl and the face's Mo", "shortest_distances_Å": {"its Mo to the face's Mo": 2.58, "its Cl to the face's Mo": 2.41}, "its_most_stretched_bond": "Mo–Cl, by 16%", "bader_charge_of_the_bound_molecule_e": -1.8, "binding_energy_eV": {"r²SCAN+rVV10": -6.78, "rev-vdW-DF2": -6.31, "optB88-vdW": -6.23, "spread": "0.55 eV (8%)"}, "vibrations": "calculated", "desorption": {"log10_prefactor_per_second_at_400_C": 17.4, "log10_rate_constant_per_second": {"r²SCAN+rVV10": [-46.6, -32.3, -23.3], "rev-vdW-DF2": [-42.0, -28.8, -20.4], "optB88-vdW": [-41.3, -28.2, -19.9], "spread": [5.3, 4.1, 3.4]}}}, "fastest_reaction_by_r²SCAN+rVV10_at_400_C": {"equation": "MoCl₅ → MoCl₄* + Cl*", "doubts": ["Some of these results are doubtful; see the notes after them."], "sort": "scission of its Mo–Cl bond", "bader_charge_of_the_gas's_atoms_at_its_end_e": -2.19, "reaction_energy_eV": {"r²SCAN+rVV10": -7.56, "rev-vdW-DF2": -6.98, "optB88-vdW": -6.85, "spread": "0.71 eV (9%)"}, "vibrations": "calculated", "notes_on_the_results": {"doubts": ["No barrier was found on the path to its product, so its rate is an upper limit."]}}, "notes_on_the_results": {"doubts": ["The search for poses also met a reacted state (MoCl₅ → MoCl₃* + Cl* + Cl*) at about -7.7 eV in r²SCAN+rVV10, below the bound molecule and every product on the surface that is given. No path to it is given, so the molecule may be held more firmly than these values and rates suggest."]}}, "chlorinated cristobalite": {"whole_molecule": {"held_by": "no bond or hydrogen bond, going by distances", "shortest_distances_Å": {"its Mo to the face's Cl": 3.36}, "bader_charge_of_the_bound_molecule_e": -0.01, "binding_energy_eV": {"r²SCAN+rVV10": -0.39, "rev-vdW-DF2": -0.32, "optB88-vdW": -0.53, "HSE06-D3(BJ)": -0.54, "spread": "0.22 eV (56%)"}, "vibrations": "calculated", "desorption": {"log10_rate_constant_per_second": {"r²SCAN+rVV10": ["at once", "at once", "at once"], "rev-vdW-DF2": ["at once", "at once", "at once"], "optB88-vdW": [12.9, "at once", "at once"], "HSE06-D3(BJ)": [12.8, "at once", "at once"]}}}, "fastest_reaction_by_r²SCAN+rVV10_at_400_C": {"equation": "MoCl₅ → MoCl₅, which only trades Cl with the face, and is left with no bond to it", "doubts": ["Some of these results are doubtful; see the notes after them."], "sort": "a reaction in which the face's Si–Cl bond parts", "lengths_at_its_top_Å": {"Si–Cl, parting": 2.82, "Cl–Si, forming": 2.24}, "bader_charge_of_the_gas's_atoms_at_its_end_e": -0.33, "reaction_energy_eV": {"r²SCAN+rVV10": -0.37, "rev-vdW-DF2": -0.35, "optB88-vdW": -0.53, "HSE06-D3(BJ)": -0.54, "spread": "0.19 eV (51%)"}, "vibrations": "calculated", "log10_prefactor_per_second_at_400_C": 11.7, "notes_on_the_results": {"doubts": ["By r²SCAN+rVV10 at 400 °C its product mostly falls back, so its rate rests on the assumed further step, and would be higher if that is quicker.", "Its product is a neutral MoCl₅ with no bond to the face, which could desorb. That wasn't calculated, so its rate isn't that of anything's staying, and leaves out any escape before that product falls back."]}}, "other_reactions": [{"equation": "MoCl₅ → MoCl₄* + Cl*, opening one of the face's Si–O bonds", "r²SCAN+rVV10": {"reaction_energy_eV": 1.44}, "notes_on_the_results": {"doubts": ["At 400 °C its product mostly falls back.", "A path with a saddle 0.20 eV lower was passed over, for its poorer product or its other stages."]}}]}}, "inhibitor_on_the_clean_surfaces": {"Mo(110)": {"cell": "1.12 nm², 64 atoms before the gas, 3×3 k-points and 510 eV", "whole_molecule": {"held_by": "1 bond between its N and the face's Mo", "shortest_distances_Å": {"its N to the face's Mo": 2.45}, "its_most_stretched_bond": "Si–N, by 5%", "bader_charge_of_the_bound_molecule_e": -0.12, "binding_energy_eV": {"r²SCAN+rVV10": -1.33, "rev-vdW-DF2": -1.1, "optB88-vdW": -1.15, "spread": "0.23 eV (17%)"}, "vibrations": "calculated", "desorption": {"log10_prefactor_per_second_at_400_C": 18.3, "log10_rate_constant_per_second": {"r²SCAN+rVV10": [6.1, 8.9, 10.6], "rev-vdW-DF2": [8.4, 10.6, 12.0], "optB88-vdW": [7.9, 10.3, 11.7], "spread": [2.3, 1.7, 1.4]}}}, "fastest_reaction_by_r²SCAN+rVV10_at_400_C": {"equation": "SiMe₃(NMe₂) → C₅H₁₄NSi* + H*, by C–H scission", "doubts": ["Some of these results are doubtful; see the notes after them."], "sort": "scission of one of its C–H bonds", "lengths_at_its_top_Å": {"C–H, parting": 1.43}, "bader_charge_of_the_gas's_atoms_at_its_end_e": -1.11, "reaction_energy_eV": {"r²SCAN+rVV10": -2.35, "rev-vdW-DF2": -2.03, "optB88-vdW": -1.97, "spread": "0.38 eV (16%)"}, "vibrations": "calculated", "log10_prefactor_per_second_at_400_C": 12.0, "notes_on_the_results": {"doubts": ["By r²SCAN+rVV10 at 400 °C its H could return within a second, so its rate holds only if that H is carried off.", "Its reaction energy is that of a lower form of the product, to which no way was calculated."]}}, "other_reactions": [{"equation": "SiMe₃(NMe₂) → SiC₄H₁₂N* + CH₃*", "doubts": ["Some of these results are doubtful; see the notes after them."], "r²SCAN+rVV10": {"reaction_energy_eV": -2.36}, "notes_on_the_results": {"doubts": ["At 400 °C its product mostly falls back.", "Its reaction energy is that of a lower form of the product, to which no way was calculated."]}}, {"equation": "SiMe₃(NMe₂) → SiMe₃* + NMe₂*", "doubts": ["Some of these results are doubtful; see the notes after them."], "r²SCAN+rVV10": {"reaction_energy_eV": -2.42}, "notes_on_the_results": {"doubts": ["No path was found.", "On its path the molecule comes near its periodic image, so the values include that contact."]}}]}, "chlorinated cristobalite": {"whole_molecule": {"held_by": "no bond or hydrogen bond, going by distances", "shortest_distances_Å": {"its N to the face's Cl": 3.2}, "bader_charge_of_the_bound_molecule_e": 0.01, "binding_energy_eV": {"r²SCAN+rVV10": -0.41, "rev-vdW-DF2": -0.38, "optB88-vdW": -0.58, "HSE06-D3(BJ)": -0.48, "ωB97M-V": -0.46, "spread": "0.20 eV (49%)"}, "vibrations": "calculated", "desorption": {"log10_rate_constant_per_second": {"r²SCAN+rVV10": ["at once", "at once", "at once"], "rev-vdW-DF2": ["at once", "at once", "at once"], "optB88-vdW": [12.0, 13.0, "at once"], "HSE06-D3(BJ)": [12.9, "at once", "at once"], "ωB97M-V": ["at once", "at once", "at once"]}}}, "fastest_reaction_by_r²SCAN+rVV10_at_400_C": {"equation": "Cl* + SiMe₃(NMe₂) → NMe₂* + SiMe₃Cl", "sort": "a swap of its NMe₂ for the face's Cl", "lengths_at_its_top_Å": {"Cl–Si, parting": 2.47, "Si–N, parting": 2.21, "Si–Cl, forming": 2.31, "N–Si, forming": 1.86}, "reaction_energy_with_the_by_product_in_the_gas_eV": {"r²SCAN+rVV10": -0.37, "rev-vdW-DF2": -0.35, "optB88-vdW": -0.4, "HSE06-D3(BJ)": -0.4, "ωB97M-V": -0.4, "spread": "0.05 eV (14%)"}, "the_same_with_the_product_settled_to_a_lower_form_which_the_rates_do_not_use_eV": {"r²SCAN+rVV10": -0.49, "rev-vdW-DF2": -0.46, "optB88-vdW": -0.52, "HSE06-D3(BJ)": -0.5, "ωB97M-V": -0.52, "spread": "0.06 eV (12%)"}, "desorption_barrier_of_the_by_product_eV": {"r²SCAN+rVV10": 0.24, "rev-vdW-DF2": 0.23, "optB88-vdW": 0.36, "HSE06-D3(BJ)": 0.31, "ωB97M-V": 0.28, "spread": "0.13 eV (54%)"}, "vibrations": "calculated", "log10_prefactor_per_second_at_400_C": 9.2}, "other_reactions": [{"equation": "SiMe₃(NMe₂) → SiMe₃* + NMe₂*, opening one of the face's Si–O bonds", "r²SCAN+rVV10": {"reaction_energy_eV": 2.05}, "notes_on_the_results": {"doubts": ["At 400 °C its product mostly falls back."]}}]}}, "inhibitor_layers": {"Mo(110)": {"form": "a layer of SiC₅H₁₄N from SiMe₃(NMe₂), held by C–Mo and N–Mo bonds (SiMe₃(NMe₂) → SiC₅H₁₄N* + ½ H₂)", "molecules_in_the_cell": 3, "molecules_per_nm2": 2.0, "height_Å": 5.5, "bonds_to_the_face": {"C–Mo": {"for_each_molecule": 2.3, "mean_Å": 2.36}, "N–Mo": {"for_each_molecule": 1.0, "mean_Å": 2.44}}, "share_of_the_face_hidden_from_above": 0.82, "widest_opening_from_above_Å": 1.9, "widest_opening_with_one_missing_Å": 7.2, "energy_of_adding_the_first_eV": {"r²SCAN+rVV10": -1.64, "rev-vdW-DF2": -1.46, "optB88-vdW": -1.42, "spread": "0.22 eV (13%)"}, "loss_by_heat": {"equation": "C₅H₁₄NSi* → CH₂* + C₄H₁₂NSi*", "doubts": ["Only the scission of one of each molecule's Si–C bonds was searched. Its other bonds may part far sooner.", "Some of these results are doubtful; see the notes after them."], "reaction_energy_eV": {"r²SCAN+rVV10": -0.34, "rev-vdW-DF2": -0.27, "optB88-vdW": -0.13, "spread": "0.21 eV (62%)"}, "vibrations": "calculated and estimated", "log10_rate_of_crossing_its_top_per_molecule_per_second": {"r²SCAN+rVV10": [10.1, 10.6, 11.0], "rev-vdW-DF2": [10.3, 10.8, 11.1], "optB88-vdW": [9.4, 10.1, 10.5], "spread": [0.9, 0.7, 0.6]}, "notes_on_the_results": {"doubts": ["By r²SCAN+rVV10 at 400 °C its product mostly falls back, so its rate of crossing is an upper limit on its decomposing by this path.", "In C₅H₁₄NSi* → CH₂* + C₄H₁₂NSi* nothing was followed to the gas. Its products lie where the path ended, which may be far above their lowest places. So the molecule may decompose nearly as fast as it crosses that top."]}}, "loss_by_H₂": {"equation": "C₅H₁₄NSi* + H₂ → SiMe₃(NMe₂) + H*", "doubts": ["Some of these results are doubtful; see the notes after them."], "reaction_energy_with_the_by_product_in_the_gas_eV": {"r²SCAN+rVV10": 0.46, "rev-vdW-DF2": 0.46, "optB88-vdW": 0.58, "spread": "0.12 eV (26%)"}, "vibrations": "calculated", "notes_on_the_results": {"doubts": ["Its path passes through a minimum at -1.47 eV in r²SCAN+rVV10, and its rate includes the wait there, with another state's vibrations standing in for that minimum's.", "This is of H₂'s binding. The bound molecule has a bond far longer than in the gas (H–H, by 25%), so it's only loosely called whole.", "The layer is crowded, in that its weakest molecule gains 0.4 eV less than a lone one in r²SCAN+rVV10. Any one molecule's loss can relieve that, so a fast loss may only thin the layer."]}}}, "chlorinated cristobalite": {"no_layer": "No layer was built, since by r²SCAN+rVV10 the whole molecule leaves within a second even at 100 °C, and no reaction that was found would leave a lasting product within an hour at 1 kPa and up to 400 °C."}}, "precursor_on_a_layer_with_one_molecule_missing": {"Mo(110)": {"note": "These take the layer as given, though r²SCAN+rVV10 doesn't show it to stay at 250 or 400 or 550 °C.", "cell": "1.54 nm², with 130 atoms in the slab and its layer, 2×2 k-points and a cutoff of 510 eV", "not_searched": ["No further reaction was searched, since in the learned potential the precursor reacts freely with the face itself."], "whole_molecule": {"held_by": "bonding of its Mo to the face's Mo and bonding of its Cl to the face's Mo", "shortest_distances_Å": {"its Cl to the face's Mo": 2.45, "its Mo to the face's Mo": 2.63}, "height_of_its_Mo_above_the_undisturbed_layer's_highest_heavy_atom_Å": -2.5, "bader_charge_of_the_bound_molecule_e": -1.97, "binding_energy_eV": {"r²SCAN+rVV10": -7.35, "rev-vdW-DF2": -6.75, "optB88-vdW": -6.74, "spread": "0.61 eV (8%)"}, "vibrations": "estimated", "desorption": {"log10_prefactor_per_second_at_400_C": 18.1, "log10_rate_constant_per_second": {"r²SCAN+rVV10": [-51.4, -35.9, -26.1], "rev-vdW-DF2": [-45.7, -31.4, -22.4], "optB88-vdW": [-45.6, -31.4, -22.4], "spread": [5.8, 4.5, 3.7]}}}, "fastest_reaction_by_r²SCAN+rVV10_at_400_C": {"equation": "MoCl₅ → MoCl₄* + Cl*", "doubts": ["Some of these results are doubtful; see the notes after them."], "sort": "scission of its Mo–Cl bond", "reaction_energy_eV": {"r²SCAN+rVV10": -7.4, "rev-vdW-DF2": -6.86, "optB88-vdW": -6.82, "spread": "0.58 eV (8%)"}, "vibrations": "from the clean face and estimated", "notes_on_the_results": {"doubts": ["No barrier was found on the path to its product, so its rate is an upper limit.", "That nothing hinders its way from the gas is the learned potential's finding alone."]}}, "other_reactions": [{"equation": "MoCl₅ → its products* (Mo–Cl parted)", "doubts": ["Some of these results are doubtful; see the notes after them."], "r²SCAN+rVV10": {"reaction_energy_eV": -7.59}, "notes_on_the_results": {"doubts": ["No barrier was found.", "That nothing hinders its way from the gas is the learned potential's finding alone."]}}]}}, "comparison": {"about": "These are calculated steps on ideal slabs, and no forecast of whether or where a film grows, even where the methods agree. A rule that we built on such steps called 22 of 50 published cases of selective deposition rightly (44%), where always saying “no selectivity” gets 25. What follows comes from the same states as the rates above. The precursor's uptake is how often an empty site gains it for at least a second. Where the bound molecule stays that long, every collision is assumed to count, less any that a calculated saddle before that state turns back. Otherwise it's the collisions times the chance of its likeliest reaction that leaves its central atom there. It has a range where a product can fall back or carry that atom off, or where the whole molecule, if it ignored its neighbours, would fill most sites but leaves within a second, as the further step that uses that state up takes a second or no time. Where r²SCAN+rVV10 has a by-product leave within that second, its calculated exit is the further step, and gives no range. By our own criterion the inhibitor stays where a lone molecule takes the layer's form within 100 s at 100 Pa, and then can't return to the gas within a second. A form that loses an H to a metal, or an acidic one to a bare metallic nitride's N or a metal's adsorbed O (whose hop to the metal is assumed), stays instead unless it's over 0.2 eV uphill in free energy, with that H adsorbed or gone as H₂ at 0.1 Pa, and always where we lack the H's energy. The layer is then taken to be complete, unless heat removes one of its molecules, or takes one over the top of a scission on a metal (other than a β hydrogen's), within a second, which may only thin it, and the precursor then has no rate. Nor has it where a form that wouldn't last crosses such a top, or loses one of two fragments other than H, sooner than it returns to the gas. Otherwise, where no form stays the surface is taken to be clean, though a few molecules may still break there, and where only another form does, whose layer wasn't calculated, the precursor has no rate. A layer is full by our own cut-off on what a further molecule gains, and a missing molecule's site is as it was before the inhibitor came. Further bonds, cross-links and reactions of a molecule's leftover ligands are left out, and only a few sorts of loss were searched. A form that has given off a by-product is assumed not to return, though on a hydroxylated oxide it might, by taking a neighbouring OH's proton.", "the_inhibitor's_fate": {"Mo(110)": {"note": "These leave out a possible way of decomposing, which wasn't searched.", "r²SCAN+rVV10": ["thins or decomposes", "thins or decomposes", "thins or decomposes"], "rev-vdW-DF2": ["thins or decomposes", "thins or decomposes", "thins or decomposes"], "optB88-vdW": ["thins or decomposes", "thins or decomposes", "thins or decomposes"]}, "chlorinated cristobalite": {"r²SCAN+rVV10": ["reacts too slowly to stay", "reacts too slowly to stay", "reacts too slowly to stay"], "rev-vdW-DF2": ["reacts too slowly to stay", "reacts too slowly to stay", "reacts too slowly to stay"], "optB88-vdW": ["reacts too slowly to stay", "reacts too slowly to stay", "reacts too slowly to stay"], "HSE06-D3(BJ)": ["reacts too slowly to stay", "reacts too slowly to stay", "reacts too slowly to stay"], "ωB97M-V": ["reacts too slowly to stay", "reacts too slowly to stay", "reacts too slowly to stay"]}}, "log10_of_the_precursor's_uptake_on_Mo(110)_over_that_on_chlorinated cristobalite": {"without the inhibitor": {"r²SCAN+rVV10": [33.4, "27.1 to 28.3", "23.0 to 26.1"], "rev-vdW-DF2": [34.0, "27.5 to 29.2", "23.4 to 26.8"], "optB88-vdW": [32.1, "26.0 to 27.6", "22.2 to 25.5"], "spread": [1.9, 1.6, 1.3]}}, "at_400_C": {"without the inhibitor": "By r²SCAN+rVV10, on Mo(110) the precursor binds by 6.8 eV and stays, and is assumed to be taken up at every collision, which is an upper limit, as any barrier on its way in is left out. On chlorinated cristobalite the precursor is taken up by reacting (MoCl₅ → MoCl₄* + Cl*, opening one of the face's Si–O bonds), at under 10^-10 s⁻¹. On chlorinated cristobalite that reaction may have an easier way than the one that is given, so the rate may be too low. Its calculated uptake is at least tenfold faster on Mo(110) by all 3 methods."}}, "run_times": {"about": "Measured hours of all the calculations that this pair draws on, most of which other records share. A card is a GPU.", "programs": ["dft", "dft", "PET-MAD-S 1.6.0", "simple-dftd3 1.7"], "r²SCAN+rVV10": {"core_hours": 1548.76}, "rev-vdW-DF2": {"core_hours": 121.74}, "optB88-vdW": {"core_hours": 114.76}, "HSE06-D3(BJ)": {"core_hours": 51.8, "card_hours": 0.01}, "ωB97M-V": {"core_hours": 31.29, "card_hours": 0.01}, "searches, and other runs": {"core_hours": 412.82, "card_hours": 0.17}}}